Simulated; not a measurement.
{"formula": "Ca2AmSbO6", "space_group": "Pc", "property": "Bader charges", "method": {"name": "r²SCAN, with Bader's analysis of the density", "program": "our DFT code", "known_error": "In our tests on over 100 crystals, our DFT code's and VASP's mean charges of an element differed by 0.01 e in the median, and by about 0.3 e at most, in perchlorates, where our DFT code's match a calculation with all the electrons."}, "notes": ["A Bader charge is not an oxidation state: in a salt it's usually smaller, and in an alloy it also counts how the atoms share the space.", "Our own script averages the atoms' charges, and gives any maximum of the density on a bond between two like atoms of a non-metal or metalloid to those atoms.", "The values leave out spin–orbit coupling.", "The remaining notes are on the crystal's structure and ground state.", "Nearly all the compounds of Am from which the hull is built are copies of like elements' compounds, so a missing competing phase is likelier than usual.", "A partly filled 5f shell has several states in r²SCAN, and a calculation can end in one that is up to 0.1 eV per atom above the lowest, with another gap and another ranking of the magnetic orders. In our tests against measurement, r²SCAN bound trivalent americium too weakly, by about 0.8 eV for each Am atom, and tetravalent by 0.4. So it can make americium divalent where it really isn't.", "The ground state's moments on americium are the spins alone, without the orbital moments that spin–orbit coupling brings. In trivalent americium, the usual kind, the orbital moment cancels the spin, so americium may really have no moment.", "r²SCAN puts the filled 5f levels of americium too high and the empty ones too low, so the real gap may be much wider than r²SCAN's, as it was by 1.5 to 2 eV in our tests of three dioxides.", "With spin–orbit coupling a gap in r²SCAN is usually too narrow, so it needn't be nearer the real one than the gap without.", "r²SCAN can choose the wrong magnetic order, or give one to a crystal that really has none."], "caution": "The crystal's structure or ground state is in some doubt; see the notes after the results.", "structure": {"cell": {"a": 5.622, "b": 5.877, "c": 9.83, "beta": 124.46}, "sites": [["Ca", "2a", 0, 0.1974, 0], ["Ca", "2a", 0.2326, 0.2471, 0.746], ["Am", "2a", 0.4664, 0.306, 0.4916], ["Sb", "2a", 0.7323, 0.2479, 0.2455], ["O", "2a", 0.0788, 0.0767, 0.2992], ["O", "2a", 0.3931, 0.4245, 0.1975], ["O", "2a", 0.4995, 0.0386, 0.6774], ["O", "2a", 0.6145, 0.3027, 0.0155], ["O", "2a", 0.8427, 0.1916, 0.4755], ["O", "2a", 0.9728, 0.4689, 0.814]], "relaxed_in": "r²SCAN", "starting_structure": "a guess, made by putting other elements into another crystal's structure, with its cell estimated from like compounds, by learned potentials and a fit to DFT's volumes"}, "values": {"mean_charges_e": {"Ca": 1.59, "Am": 2.09, "Sb": 3.03, "O": -1.38}, "mean_basin_volumes_Å3": {"Ca": 11.6, "Am": 17.8, "Sb": 8.8, "O": 14.0}}, "ground_state": {"method": "r²SCAN", "program": "our DFT code", "energy_above_hull_meV_per_atom": 0, "magnetic_order": "ferromagnetic", "kind_of_order_is_decided_in_this_method": false}, "notes_on_the_results": {"notes": ["The remaining notes are on the crystal's structure and ground state.", "The magnetic order is undecided, since the lowest states are too close to rank with confidence."]}, "run_times": {"this_property": ["Our DFT code, r²SCAN single point with Bader charges (20 atoms, 192 k-points, spin-polarised): 61 s on 16 vCPUs (AMD EPYC)."]}}